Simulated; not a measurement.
{"material": "amorphous Ge₃₀In₁₈Te₅₂", "nominal_atomic_percent": {"Ge": 30.0, "In": 18.0, "Te": 52.0}, "how_its_cells_were_made": "A learned potential (a NEP) cooled 6 melts of about 100 atoms (starting temperature 1200 K) at 0.7 to 2.1 K/ps, under 0.3 GPa, and another, PET-MAD, annealed them. VASP, in r²SCAN+rVV10 without spin, then relaxed each glass's atoms and volume at 0 K. The melts were cooled under a load, which was chosen to bring six trial glasses near their measured densities. So fast a quench leaves more disorder than a real glass has, and the composition may really crystallise or unmix.", "cell": "Number 2 of 6. One cell's values scatter about the glass's.", "atoms_in_the_cell": {"Ge": 30, "In": 18, "Te": 52}, "structure": {"method": "A learned potential's quench, last relaxed in r²SCAN+rVV10 by our DFT code.", "cubic_cell_side_angstrom": 14.736, "positions_angstrom": {"Ge": [[10.27, 10.16, 6.91], [11.54, 1.81, 2.95], [4.04, 12.25, 8.13], [10.2, 12.84, 3.11], [8.13, 13.67, 1.76], [12.28, 13.69, 6.06], [12.13, 12.94, 8.77], [1.71, 7.39, 5.07], [1.83, 8.49, 2.24], [12.08, 3.76, 6.71], [8.17, 5.64, 11.74], [3.32, 4.58, 1.51], [3.58, 1.07, 13.09], [4.71, 13.15, 10.43], [7.51, 0.1, 12.6], [6.54, 3.14, 0.12], [10.93, 10.5, 2.59], [3.11, 10.51, 3.18], [6.38, 3.33, 9.1], [14.57, 10.06, 7.93], [5.58, 10.94, 3.19], [13.39, 1.97, 9.71], [5.66, 0.76, 10.63], [2.18, 3.46, 3.89], [4.68, 0.53, 6.79], [6.87, 5.8, 2.98], [1.99, 9.29, 6.9], [5.58, 5.62, 11.82], [13.56, 8.31, 9.33], [4.01, 0.19, 2.71]], "In": [[10.83, 11.75, 13.3], [8.46, 2.49, 5.12], [6.04, 6.98, 8.32], [3.62, 11.51, 14.34], [14.2, 5.17, 12.17], [14.18, 0.81, 13.98], [5.95, 9.15, 10.04], [1.72, 13.86, 8.06], [11.78, 5.46, 4.57], [8.21, 12.31, 9.51], [14.69, 11.33, 0.78], [5.92, 7.92, 0.03], [14.59, 4.75, 7.21], [13.67, 4.3, 1.33], [10.97, 7.65, 11.34], [7.01, 9.52, 5.0], [9.65, 1.81, 10.14], [13.04, 7.98, 0.15]], "Te": [[13.79, 7.23, 5.8], [8.82, 5.26, 4.9], [0.36, 2.42, 11.68], [2.17, 11.44, 5.41], [5.93, 2.93, 6.36], [2.38, 12.74, 1.91], [11.47, 5.96, 1.88], [5.29, 7.41, 5.68], [10.77, 1.48, 6.43], [11.91, 0.09, 10.8], [14.26, 3.24, 3.88], [4.4, 7.91, 12.4], [4.31, 4.06, 13.55], [2.74, 13.17, 12.26], [4.18, 7.14, 2.18], [3.05, 9.99, 9.27], [7.67, 0.24, 8.73], [5.74, 0.33, 14.67], [11.53, 3.92, 9.35], [8.8, 1.48, 2.44], [7.89, 5.96, 0.38], [12.55, 14.04, 3.09], [8.52, 2.62, 12.57], [14.65, 1.39, 7.5], [10.62, 11.21, 10.35], [4.26, 5.06, 9.58], [13.63, 12.77, 13.39], [8.31, 5.35, 8.92], [13.52, 9.89, 2.83], [11.5, 5.34, 12.82], [5.99, 13.44, 3.94], [10.08, 9.59, 0.25], [11.24, 7.52, 8.49], [14.54, 12.09, 9.63], [9.68, 12.8, 5.73], [0.52, 6.28, 9.72], [9.8, 8.86, 4.45], [9.74, 14.16, 14.12], [6.25, 10.81, 0.56], [2.55, 0.96, 5.02], [12.02, 2.29, 0.22], [6.46, 11.51, 11.61], [0.83, 5.72, 14.6], [6.71, 11.02, 7.45], [1.86, 1.39, 0.5], [3.48, 1.45, 9.07], [12.77, 10.86, 6.19], [8.38, 8.43, 11.94], [13.33, 9.15, 11.8], [2.5, 4.95, 6.16], [1.68, 9.41, 14.31], [5.53, 3.4, 2.68]]}}, "density": {"method": "The volume that VASP's r²SCAN+rVV10 gave after the learned potential's quench.", "known_error": "It was about 4% under the measured density in 32 chalcogenide glasses and films.", "g_per_cm3": 5.65}, "thermal_conductivity": {"method": "Calculated by the harmonic theory of Allen and Feldman, in r²SCAN+rVV10 without spin, by our plane-wave PAW DFT code. That relaxed the cell's atoms again at its volume, to 0.003 eV/Å, and found its force constants by perturbation theory, at 300 eV and Γ. They were interpolated to 4×4×4 wavevectors. The long-ranged forces of the Born charges are left out in this cell, where the filled and empty levels at that k-point, which may be a defect's, lie within 0.5 eV, and the levels there are smeared by 0.05 eV. A mode's diffusivity sums its couplings to the others by the heat flux, and we gave that sum's delta function a Gaussian's standard deviation of 0.32 meV, which is four spacings of the lower half of the modes. The modes have Bose–Einstein statistics, and the structure is frozen at every temperature. Anharmonicity, the long free paths of sound waves, any electrons' heat and a film's interfaces are left out.", "known_error": "It usually reads low, and it failed its check on changes. For about 35 chalcogenide glasses and films at room temperature, it gave a median of about 0.75 of the measured value, and 0.6 to 1.15 for eight in ten. Most bulk selenides read about 0.7, as did Ge₂Sb₂Te₅, the best-measured film, while one laboratory's films and two Te-rich glasses mostly read high. It followed the changes among bulk Ge–Ga–Se glasses, but among like tellurides it did worse than assuming none. Other temperatures are unchecked, and many such glasses soften or crystallise below 600 K.", "at_300_k_w_per_m_k": 0.152, "along_x_y_and_z_at_300_k_w_per_m_k": [0.141, 0.157, 0.159], "by_temperature_w_per_m_k": {"100 K": 0.142, "150 K": 0.148, "200 K": 0.15, "250 K": 0.151, "300 K": 0.152, "400 K": 0.153, "500 K": 0.153, "600 K": 0.153}}, "notes_on_the_results": {"remarks": ["2 of the 6 melts showed Bragg peaks at first, and ended amorphous only when cooled again, faster."]}, "run_times": ["r²SCAN+rVV10 relaxation, perturbation theory and Allen–Feldman sums in our DFT code (100 atoms): 1,848 s on 16 vCPUs (AMD EPYC)."]}